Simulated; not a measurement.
{"step": "Ir(EtCp)(chd)* + O* → Ir(chd)* + cyclo[C(CH2CH3)(O)CHCHCHCH]*", "abbreviations": {"EtCp": "ethylcyclopentadienyl, C7H9", "chd": "1,3-cyclohexadiene, C6H8"}, "face": "Ir(100)", "about": "Part of a network of reactions for the thermal atomic layer deposition of Ir on itself. The slab was cut from the crystal at rev-vdW-DF2's lattice (a = 3.859 Å), and is 7.7 Å thick, with its lowest 60% of atoms held. In rev-vdW-DF2 its surface energy is 22% above that of the lowest face that was tried, (111). In rev-vdW-DF2's tests of this slab with Cl, CO and an adatom, a finer k-mesh than the energies' moved an energy of adsorption by up to 0.009 eV (0.5%), a wider cell (where the site was the same) by 0.02 eV (0.9%), and more held layers by 0.06 eV (3.3%), where the percentages are of those energies' mean size. This face is as it was cut. A real clean Ir(100) takes on a denser, nearly hexagonal top layer, which many adsorbates undo, and which wasn't calculated.", "method": "Plane-wave PAW DFT in our DFT code. rev-vdW-DF2 made the structures and vibrations, from starts that learned potentials proposed, and r²SCAN+rVV10, optB88-vdW and RPBE are single points on those structures. optB88-vdW is close kin to rev-vdW-DF2, so their agreement shows little, and RPBE has no dispersion, so it binds large fragments too weakly. A star marks what is adsorbed. Each fragment is alone in its cell on a clean face, where a film that grows is crowded and rough. Energies are electronic, with no zero-point energy unless they say so. The slab is Ir125, with its lowest 75 atoms held, in a cell of 1.86 nm² by 30 Å, with a dipole correction. Its k-mesh is 2×2 shifted for structures and 3×3 shifted for energies, which are extrapolated from a Gaussian smearing of 0.2 eV. Each energy had a search for lower electronic states. rev-vdW-DF2's also tested for a magnet, and the other methods have spin only where it found one. Wavenumbers are with the slab held still, so by the reduced mass the stretch of a bond to one of its atoms is too low, by up to about half where that atom is much the lighter. Reactants and products are each at their lowest found, and apart, from runs that aren't among those timed here. For a metal complex that any cycle doses, a whole silane, H2, O2, O3 and N2O, that is only among the forms in which it lands from the gas. Atoms count as bonded within 1.22 times the sum of their covalent radii plus 0.1 Å, and hollows of different stacking aren't told apart.", "search": "The learned potential PET-MAD began 64 scans, and refined the lowest, which it also tried at 24 other places. Another learned potential climbed from 32 copies of the lowest tops. DFT tried 2 of the lowest paths, and a lower one may exist. Moves between sites and conformers are taken to be faster than the step. One calculator jumped between all these structures, which is the likely cause of any warning on its trajectory's energy.", "known_errors": ["Against 15 barriers of small molecules on Ru, Rh, Ir and NiAl, derived from measurements (three are those of functionals that match molecular beams, one of them RPBE), the mean absolute error was 0.41 eV (46% of the mean size) in rev-vdW-DF2, 0.50 (55%) in r²SCAN+rVV10, 0.35 (39%) in optB88-vdW and 0.16 (18%) in RPBE. On average rev-vdW-DF2 put the 7 from the gas 0.56 eV (77%) too low, the 5 splittings on the surface 0.29 eV (31%) too low and the 3 recombinations 0.28 eV (22%) too high. In rev-vdW-DF2, 29 differences between them of over 0.2 eV (0.87 on average) were 58% off, and 86% had the right sign. So rev-vdW-DF2 missed our pass mark (0.2 eV and 25%, with differences under 50% off and 85% right in sign). RPBE met it. Trends between faces are barely tested. No measured case had a halogen, a precursor or a large ligand, or was on Mo or a silicide.", "In all 26 whole reactions that were checked against tabulated enthalpies (of metal halides, carbonyls and RuO₄), all four methods put the way from the gaseous precursor to the film too far uphill, by a mean 1.6 to 1.9 eV a molecule (47% to 57% of the mean size). Their spread doesn't show this error, and how it's shared among the steps is unknown.", "A random 162 steps were searched again on PET-MAD alone, about three times as hard and from another seed. In rev-vdW-DF2 its top was over 0.1 eV lower (about 14% of a typical barrier) in 24, and that much higher in 11. Only 10 of the lower ones were converged saddles that lead to the products, and those were at most 0.5 eV lower.", "As a test of the program alone, VASP made r²SCAN+rVV10 single points on the same structures for 1099 steps of smaller fragments without spin. Its barriers differed from our DFT code's by a mean 0.004 eV (0.6% of their mean size), and by at most 0.03."], "outcome": "The top is a saddle that was converged on DFT's forces, with a negative curvature along its mode. DFT relaxations from its two sides gave the structures before and after it. Those could stop at 0.05 eV/Å, so either may be a shelf and no true minimum. It's the highest point of a path of several stages, not all of which DFT followed. The reactants are still whole on both sides of this saddle, so it only changes how they're bound. A further search went on from there towards the products, and its top lies 2.57 eV lower in rev-vdW-DF2, though that is no converged saddle.", "top_above_the_reactants_eV": {"rev-vdW-DF2": 0.35, "r²SCAN+rVV10": 0.28, "optB88-vdW": 0.45, "RPBE": 0.67, "range": "0.39 eV, 89% of their mean size (0.17 eV without RPBE)"}, "reaction_energy_eV": {"rev-vdW-DF2": -3.45, "r²SCAN+rVV10": -3.81, "optB88-vdW": -3.34, "RPBE": -2.74, "range": "1.07 eV, 32% of their mean size (0.47 eV without RPBE)", "signs": "agree"}, "rates": {"about": "By transition-state theory, at kT/h over the highest in free energy of the top and the two sides, with no tunnelling, diffusion or count of equivalent paths. Where two fragments meet, a constant is per site, and is to be multiplied by both coverages. The adsorbate's atoms vibrate harmonically on a rigid slab, with imaginary modes and those under 50 cm⁻¹ raised to that, which understates the entropy of what is loosely bound.", "°C": [200, 300, 400], "forward": {"rev-vdW-DF2_zero_point_change_to_the_top_eV": -0.08, "rev-vdW-DF2_prefactor_over_the_top_at_300_°C_per_s": "1.2e+12", "log10_rate_constant_per_s": {"rev-vdW-DF2": [9.1, 9.6, 10.0], "r²SCAN+rVV10": [9.9, 10.3, 10.6], "optB88-vdW": [8.1, 8.8, 9.3], "RPBE": [5.8, 6.9, 7.7], "range": [4.1, 3.4, 2.9], "range_without_RPBE": [1.8, 1.5, 1.3]}}, "backward": {"rev-vdW-DF2_zero_point_change_to_the_top_eV": -0.14, "rev-vdW-DF2_prefactor_over_the_top_at_300_°C_per_s": "1.0e+13", "log10_rate_constant_per_s": {"rev-vdW-DF2": [-26.1, -19.2, -14.4], "r²SCAN+rVV10": [-29.1, -21.7, -16.5], "optB88-vdW": [-25.9, -19.0, -14.2], "RPBE": [-21.8, -15.7, -11.4], "range": [7.3, 6.0, 5.1], "range_without_RPBE": [3.2, 2.7, 2.3]}}}, "in_rev-vdW-DF2": {"apart": {"Ir(EtCp)(chd)*": "C to 1 Ir (×2)", "O*": "O to 2 Ir", "Ir(chd)*": "Ir to 4 Ir", "cyclo[C(CH2CH3)(O)CHCHCHCH]*": "O to 2 Ir; C to 1 Ir (×4)"}, "along_the_path": {"before": {"eV_against_the_top_on_the_structures_mesh": -0.29, "parting_Ir1–C14_Å": 2.4, "forming_C9–O32_Å": 4.25, "bonded": "C to 1 Ir (×3); O to 2 Ir"}, "top": {"eV_against_the_top_on_the_structures_mesh": 0.0, "parting_Ir1–C14_Å": 2.2, "forming_C9–O32_Å": 4.0, "bonded": "C to 1 Ir (×4); O to 2 Ir"}, "after": {"eV_against_the_top_on_the_structures_mesh": -3.45, "parting_Ir1–C14_Å": 2.91, "forming_C9–O32_Å": 4.61, "bonded": "Ir to 4 Ir; C to 1 Ir (×4); O to 2 Ir"}}, "at_the_top": {"bonds_to_the_slab_Å": {"C10–Ir(s)": [2.17], "C12–Ir(s)": [2.14], "C14–Ir(s)": [2.11], "C16–Ir(s)": [2.31], "O32–Ir(s)": [1.92, 1.93]}, "own_bonds_Å": {"C2–C6": 1.53, "C6–C9": 1.5, "C9–C10": 1.46, "Ir1–C12": 2.4, "C10–C12": 1.51, "Ir1–C14": 2.2, "C12–C14": 1.53, "C14–H15": 1.16, "C9–C16": 1.44, "C14–C16": 1.51, "Ir1–C18": 2.1, "Ir1–C20": 2.08, "C18–C20": 1.44, "Ir1–C22": 2.12, "C20–C22": 1.44, "C22–C24": 1.52, "C24–C27": 1.54, "Ir1–C30": 2.14, "C18–C30": 1.44, "C27–C30": 1.51}, "bader_charge_e": -0.55, "bader_charges_e": {"Ir1": 0.47, "C2": 0.02, "C6": 0.04, "C9": -0.05, "C10": -0.09, "C12": -0.2, "C14": -0.23, "C16": -0.15, "C18": -0.08, "C20": -0.08, "C22": -0.05, "C24": 0.06, "C27": 0.06, "C30": -0.06, "O32": -0.77}, "work_function_eV": {"clean": 5.81, "with_it": 4.12}, "d_band_centre_of_the_bonded_atoms_when_clean_eV": -2.03, "largest_move_of_a_slab_atom_Å": 0.15, "wavenumbers_cm-1": "61i 20 44 53 62 77 80 99 131 137 150 170 174 188 224 246 287 309 393 406 438 440 448 460 508 524 560 580 590 612 643 697 734 743 780 799 822 835 838 843 863 874 878 897 906 921 935 948 973 995 997 1006 1040 1046 1049 1090 1094 1123 1135 1163 1165 1212 1222 1228 1246 1259 1298 1317 1330 1362 1370 1382 1392 1398 1408 1435 1442 1447 1458 2436 2812 2812 2919 2926 2931 2953 2969 2984 3020 3030 3038 3039 3044 3080 3089 3092", "structure_Å": "Ir1 0.00 0.00 4.12; C2 3.98 0.93 3.96; H3 4.95 0.81 4.46; H4 3.23 1.14 4.73; H5 4.06 1.81 3.30; C6 3.63 -0.33 3.18; H7 3.65 -1.22 3.82; H8 4.42 -0.52 2.41; C9 2.30 -0.30 2.50; C10 1.56 -1.50 2.13; H11 1.80 -2.44 2.63; C12 0.11 -1.11 1.99; H13 -0.65 -1.65 2.61; C14 0.07 0.42 1.96; H15 -0.79 0.93 2.54; C16 1.48 0.86 2.25; H17 1.72 1.85 2.63; C18 -0.84 -0.82 5.86; H19 -1.59 -1.61 5.78; C20 -1.21 0.57 5.72; H21 -2.24 0.88 5.55; C22 -0.07 1.46 5.66; H23 -0.26 2.48 5.33; C24 1.07 1.30 6.65; H25 0.75 1.68 7.63; H26 1.92 1.93 6.34; C27 1.49 -0.18 6.74; H28 2.53 -0.32 6.39; H29 1.47 -0.55 7.79; C30 0.58 -1.04 5.89; H31 0.90 -2.08 5.74; O32 5.00 2.42 1.38; Ir(s) 2.22 -1.72 0.06; Ir(s) -0.51 -1.69 0.03; Ir(s) -0.52 1.05 0.03; Ir(s) 2.20 1.06 0.07; Ir(s) 4.98 0.96 0.10; Ir(s) 4.95 3.87 0.11"}}, "notes": ["Ir(EtCp)(chd)* is taken as it lands from the gas, with no full bond from its Ir to the slab. A form with one may be much lower, and may be the one in which it lands on another face.", "Whatever has over nine atoms other than H is in a wider cell than the rest. Each energy is taken against its own cell's clean slab."], "run_times": ["a search for a fragment's poses with the learned potential PET-MAD (156 atoms): 2,145 s on 16 vCPUs (AMD EPYC).", "a search for a step's saddles with the learned potential PET-MAD, 2 runs (157 atoms): 8,409 to 8,573 s each on 16 vCPUs (AMD EPYC).", "rev-vdW-DF2 search for a saddle and its ends in our DFT code, with the learned potential PET-MAD choosing the steps, 2 runs (157 atoms): 3,879 to 16,936 s each on 16 vCPUs (AMD EPYC).", "rev-vdW-DF2 relaxation of a slab in our DFT code (125 atoms): 186 s on 16 vCPUs (Intel Xeon).", "a run of our DFT code that needed more memory, 2 runs (125 to 157 atoms): 231 to 351 s each on 16 vCPUs (AMD EPYC, Intel Xeon).", "rev-vdW-DF2 single point on a slab in our DFT code, with a search for lower electronic states, 2 runs (125 to 157 atoms): 761 to 959 s each on 32 vCPUs (AMD EPYC, Intel Xeon).", "r²SCAN+rVV10 single point on a slab in our DFT code, with a search for lower electronic states, 2 runs (125 to 157 atoms): 887 to 1,051 s each on 16 vCPUs (AMD EPYC, Intel Xeon).", "optB88-vdW single point on a slab in our DFT code, with a search for lower electronic states, 2 runs (125 to 157 atoms): 207 to 213 s each on 16 vCPUs (AMD EPYC).", "RPBE single point on a slab in our DFT code, with a search for lower electronic states, 2 runs (125 to 157 atoms): 152 to 191 s each on 16 vCPUs (AMD EPYC).", "rev-vdW-DF2 single point on a slab in our DFT code, with a search for lower electronic states (125 atoms): 294 s on 16 vCPUs (Intel Xeon).", "searches for saddles and their ends with a learned potential, and not DFT (157 atoms): 33 s on one shared H100.", "rev-vdW-DF2 force constants of an adsorbate by finite differences in our DFT code, 6 runs (157 atoms): 1,497 to 3,265 s each on 16 vCPUs (AMD EPYC, Intel Xeon)."]}